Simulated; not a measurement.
{"formula": "HfO2", "space_group": "Pbca", "property": "electronic permittivity and Born charges", "method": {"name": "HSE06 perturbation theory, with the ions held, on the structure from r²SCAN", "program": "dft", "known_error": "In our tests of HSE06 on 19 crystals without moments, the electronic permittivity was typically 2% from the measured one, and at worst 35% too low."}, "notes": ["Those differ slightly, which adds to the error of any difference between the runs, and can by itself fail a check.", "The indices and the reflectance, at normal incidence, hold well below the gap and above the vibrations, and the polarisability is by Clausius and Mossotti's relation. A single permittivity is a mean over directions, and the single index and the reflectance follow from the mean electronic permittivity. The principal indices are listed lowest first, and the birefringence is their spread.", "Tensors have x along a and y in the plane of a and b, and a Born tensor is that of the atom at its site's listed position, with a row for each direction of the field. An element's sites are numbered in the structure's order.", "The structure's stability wasn't tested in HSE06.", "The values leave out spin–orbit coupling.", "The remaining notes are on the crystal's structure and ground state.", "A crystal with this formula and space group has been made, but this one began from another, predicted structure, and needn't have the same arrangement of atoms.", "The gap in r²SCAN is typically 20 to 30% too narrow, by our tests."], "caution": "Some of these results are doubtful; see the notes after them.", "structure": {"cell": {"a": 5.162, "b": 5.293, "c": 10.143}, "sites": [["Hf", "8c", 0.041, 0.1575, 0.138], ["O", "8c", 0.1716, 0.6642, 0.5329], ["O", "8c", 0.2471, 0.5878, 0.7761]], "relaxed_in": "r²SCAN", "starting_structure": "a calculated one from the Materials Project"}, "values": {"electronic_permittivity": 4.28, "refractive_index": 2.07, "principal_refractive_indices": [2.034, 2.073, 2.096], "birefringence": 0.062, "reflectance_below_the_gap": 0.121, "electronic_polarisability_Å3_per_formula_unit": 4.32, "electronic_permittivity_tensor": [[4.3, 0, 0], [0, 4.14, 0], [0, 0, 4.39]], "born_charges_e": [{"site": "Hf", "mean": 5.1, "tensor": [[5.18, 0.34, -0.14], [0.32, 4.79, 0.03], [-0.27, 0.09, 5.33]]}, {"site": "O1", "mean": -2.57, "tensor": [[-2.5, -0.83, -1.06], [-0.86, -2.24, 0], [-0.87, 0.1, -2.96]]}, {"site": "O2", "mean": -2.53, "tensor": [[-2.67, 0.28, -0.13], [0.39, -2.55, -0.08], [-0.07, -0.02, -2.38]]}]}, "measured": ["Measured on HfO2 (phase not stated): electronic permittivity 4 (from refractive index squared).", "Measured on HfO2 (phase not stated): refractive index 1.95 (infrared).", "Measured on HfO2 (phase not stated): refractive index 2.08 (at 480 nm)."], "ground_state": {"method": "r²SCAN", "program": "dft", "energy_above_hull_meV_per_atom": 10, "magnetic_order": "none"}, "notes_on_the_results": {"notes": ["The field's k-mesh was a little too coarse. So HSE06's response is corrected by two thirds of the change that r²SCAN shows from that mesh to a converged one, since HSE06's electronic permittivity changed by about that share in our tests. Uncorrected, the mean electronic permittivity is 4.22.", "The remaining notes are on the crystal's structure and ground state.", "The crystal lies 10 meV per atom above another structure of this formula, a measured one (COD 1528988) in space group P2_1/c."]}, "run_times": {"this_property": ["HSE06 single point (24 atoms, 8 k-points): 19 s on 16 vCPUs (AMD EPYC).", "HSE06 DFPT permittivity and Born charges with their ground state (24 atoms, 8 k-points): 11 min on 16 vCPUs (AMD EPYC).", "r²SCAN DFPT permittivity and Born charges with their ground state (24 atoms, 8 k-points): 4.3 min on 4 vCPUs (AMD EPYC).", "r²SCAN DFPT permittivity and Born charges with their ground state (24 atoms, 36 k-points, further k-points of its own for the field's response): 36 s on 16 vCPUs (AMD EPYC).", "Together these used 3.4 vCPU-hours."]}}